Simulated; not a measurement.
{"formula": "C25H34O3", "space_group": "P1", "property": "relaxed structure and formation energy", "method": {"name": "r²SCAN+rVV10", "program": "dft", "known_error": "On molecular and organic crystals with hydrogen in our tests, none with a Hubbard U, it put 14 formation energies 0.1 eV per atom below their measured enthalpies, and made volumes 5% too small, on average. Its competing phases and elements may have used any of our builds. Put on one zero, their energies agreed within 0.13 meV per atom in nine of ten, but about one magnetic run in fifty ended in another state."}, "notes": ["The hull is built from a list of measured and predicted phases of these elements, in the same method. Most of those were relaxed by a learned potential and then loosely by DFT, which in a few left the potential's cell as it was.", "The formation energy leaves out zero-point energy, which matters with so much hydrogen.", "The cohesive energy is relative to free atoms, and not to free molecules.", "An organic compound can lie far above the hull and still keep, since its bonds change only over high barriers.", "The groups are judged by their atoms' distances, and leave out bonds to metals.", "A label such as C1 counts that element's sites, in the structure's order.", "The formation energy is relative to graphite, H₂ molecules and O₂ molecules.", "Our list of phases has no other structure of this formula, so none was compared.", "In a crystal of molecules, the gap in r²SCAN+rVV10 was typically 35 to 45% narrower than by G₀W₀ in our tests."], "structure": {"cell": {"a": 6.083, "b": 6.738, "c": 13.559, "alpha": 81.52, "beta": 77.27, "gamma": 70.8}, "sites": [["C", "1a", 0, 0, 0], ["C", "1a", -0.0179, 0.4858, 0.523], ["C", "1a", 0.0412, 0.2242, 0.8381], ["C", "1a", 0.1046, 0.8569, 0.4379], ["C", "1a", 0.1652, 0.0302, 0.9008], ["C", "1a", 0.1744, 0.4733, 0.9144], ["C", "1a", 0.2365, 0.4876, 0.4948], ["C", "1a", 0.387, 0.3556, 0.5675], ["C", "1a", 0.4628, 0.1303, 0.581], ["C", "1a", 0.4543, 0.5218, 0.1346], ["C", "1a", 0.4737, 0.4224, 0.6363], ["C", "1a", 0.5535, 0.0644, 0.144], ["C", "1a", 0.5917, 0.078, 0.6561], ["C", "1a", 0.5966, 0.5355, 0.0302], ["C", "1a", 0.6038, 0.3723, 0.2082], ["C", "1a", 0.7374, 0.1587, 0.1626], ["C", "1a", 0.7564, 0.9869, 0.3461], ["C", "1a", 0.7659, 0.4765, 0.2375], ["C", "1a", 0.8029, 0.3926, 0.997], ["C", "1a", 0.8313, 0.6093, 0.8269], ["C", "1a", 0.8367, 0.6493, 0.4572], ["C", "1a", 0.8872, 0.004, 0.2364], ["C", "1a", 0.9065, 0.1943, 0.0621], ["C", "1a", 0.9002, 0.8182, 0.4118], ["C", "1a", 0.958, 0.4251, 0.895], ["H", "1a", 0.0435, 0.0501, 0.2366], ["H", "1a", 0.0619, 0.213, 0.0841], ["H", "1a", 0.0881, 0.8626, 0.0467], ["H", "1a", 0.1174, 0.6151, 0.9548], ["H", "1a", 0.1568, 0.2485, 0.7663], ["H", "1a", 0.2182, 0.891, 0.8582], ["H", "1a", 0.2823, 0.3466, 0.9593], ["H", "1a", 0.2888, 0.4982, 0.8424], ["H", "1a", 0.329, 0.0449, 0.9157], ["H", "1a", 0.3093, 0.434, 0.4183], ["H", "1a", 0.2995, 0.4733, 0.1331], ["H", "1a", 0.4237, 0.0248, 0.5395], ["H", "1a", 0.381, 0.6794, 0.1626], ["H", "1a", 0.4133, 0.0724, 0.2109], ["H", "1a", 0.4709, 0.1495, 0.0799], ["H", "1a", 0.4635, 0.5762, 0.6539], ["H", "1a", 0.4819, 0.3409, 0.2768], ["H", "1a", 0.5272, 0.6741, 0.981], ["H", "1a", 0.6334, 0.8995, 0.1276], ["H", "1a", 0.5895, 0.9558, 0.3492], ["H", "1a", 0.6844, 0.9307, 0.6927], ["H", "1a", 0.6722, 0.5868, 0.8115], ["H", "1a", 0.6706, 0.6335, 0.4483], ["H", "1a", 0.66, 0.6204, 0.2743], ["H", "1a", 0.7123, 0.1369, 0.3792], ["H", "1a", 0.78, 0.7597, 0.8604], ["H", "1a", 0.8496, 0.9669, 0.9816], ["H", "1a", 0.8776, 0.3743, 0.2896], ["H", "1a", 0.8862, 0.2002, 0.8189], ["H", "1a", 0.8817, 0.5222, 0.1704], ["H", "1a", 0.9522, 0.6199, 0.7548], ["H", "1a", 0.9134, 0.5126, 0.6034], ["H", "1a", 0.9522, 0.8471, 0.2083], ["H", "1a", 0.9769, 0.329, 0.5137], ["O", "1a", 0.1446, 1.0252, 0.4199], ["O", "1a", 0.2486, 0.7006, 0.4909], ["O", "1a", 0.6002, 0.2545, 0.6908]], "relaxed_in": "r²SCAN+rVV10", "before_relaxation": {"source": "a measured one from the Crystallography Open Database", "space_group": "P1", "cell": {"a": 6.256, "b": 6.93, "c": 13.824, "alpha": 80.51, "beta": 77.19, "gamma": 68.99}, "sites": [["C", "1a", 0, 0, 0], ["C", "1a", 0.0025, 0.4792, 0.5157], ["C", "1a", 0.0458, 0.2179, 0.8395], ["C", "1a", 0.1277, 0.8372, 0.4314], ["C", "1a", 0.1648, 0.0236, 0.9016], ["C", "1a", 0.176, 0.4602, 0.9087], ["C", "1a", 0.2533, 0.4719, 0.4884], ["C", "1a", 0.4004, 0.3372, 0.5616], ["C", "1a", 0.4632, 0.1175, 0.5775], ["C", "1a", 0.4891, 0.5282, 0.1338], ["C", "1a", 0.4943, 0.3968, 0.6256], ["C", "1a", 0.5644, 0.0842, 0.1474], ["C", "1a", 0.5955, 0.0562, 0.65], ["C", "1a", 0.619, 0.5348, 0.0304], ["C", "1a", 0.6421, 0.3732, 0.2045], ["C", "1a", 0.7589, 0.1618, 0.1614], ["C", "1a", 0.7842, 0.9823, 0.3415], ["C", "1a", 0.812, 0.46, 0.2292], ["C", "1a", 0.8143, 0.3864, 0.9957], ["C", "1a", 0.8308, 0.5982, 0.8263], ["C", "1a", 0.8608, 0.6483, 0.4507], ["C", "1a", 0.9079, 0.0005, 0.2332], ["C", "1a", 0.9179, 0.1879, 0.0606], ["C", "1a", 0.9256, 0.8079, 0.4067], ["C", "1a", 0.9622, 0.4144, 0.8935], ["H", "1a", 0.0473, 0.0373, 0.2323], ["H", "1a", 0.0609, 0.1985, 0.077], ["H", "1a", 0.0808, 0.8744, 0.0408], ["H", "1a", 0.1239, 0.5867, 0.9428], ["H", "1a", 0.1554, 0.2348, 0.7776], ["H", "1a", 0.2074, 0.9009, 0.8644], ["H", "1a", 0.2682, 0.3434, 0.9492], ["H", "1a", 0.2715, 0.4795, 0.8438], ["H", "1a", 0.3091, 0.0327, 0.9158], ["H", "1a", 0.3205, 0.4176, 0.4216], ["H", "1a", 0.3519, 0.4879, 0.1349], ["H", "1a", 0.4211, 0.0309, 0.5441], ["H", "1a", 0.4327, 0.6683, 0.1573], ["H", "1a", 0.465, 0.0703, 0.212], ["H", "1a", 0.4704, 0.1843, 0.1014], ["H", "1a", 0.4784, 0.5366, 0.6306], ["H", "1a", 0.5367, 0.3522, 0.2682], ["H", "1a", 0.5593, 0.6525, 0.9858], ["H", "1a", 0.6351, 0.9491, 0.1202], ["H", "1a", 0.6359, 0.9605, 0.3422], ["H", "1a", 0.6651, 0.9166, 0.6755], ["H", "1a", 0.6963, 0.5726, 0.8129], ["H", "1a", 0.7186, 0.641, 0.4407], ["H", "1a", 0.7266, 0.5946, 0.256], ["H", "1a", 0.7462, 0.115, 0.3701], ["H", "1a", 0.7775, 0.7255, 0.8599], ["H", "1a", 0.8625, 0.9793, 0.9851], ["H", "1a", 0.8974, 0.3636, 0.279], ["H", "1a", 0.9107, 0.2009, 0.8203], ["H", "1a", 0.9219, 0.4779, 0.1687], ["H", "1a", 0.9347, 0.6137, 0.7634], ["H", "1a", 0.9422, 0.5057, 0.5866], ["H", "1a", 0.962, 0.8627, 0.2074], ["H", "1a", 0.9923, 0.3443, 0.5065], ["O", "1a", 0.1707, 0.9967, 0.4138], ["O", "1a", 0.2706, 0.6769, 0.483], ["O", "1a", 0.6132, 0.2319, 0.6814]]}}, "values": {"formation_energy_eV_per_atom": -0.163, "energy_above_hull_meV_per_atom": 138, "cohesive_energy_eV_per_atom": 4.69, "band_gap_eV": 3.18, "gap_is_direct": false, "least_direct_gap_eV": 3.19, "density_g_per_cm3": 1.24, "volume_Å3_per_atom": 8.23, "magnetic_order": "none", "covalent_groups_of_non_metals_per_formula_unit": {"C25H34O3": 1}, "dimensions_of_bonding": 0, "is_polar": true, "nearest_neighbours_Å": {"C–H": 1.08, "C–O": 1.22, "C–C": 1.34}, "neighbours": {"C1, C2, C3, C5, C10, C17 and C22": "2 H at 1.09 to 1.10 Å (105 to 107° apart) and 2 C at 1.49 to 1.55 Å (C–C–C 109 to 115°)", "C4": "2 O at 1.22 and 1.36 Å and 1 C at 1.47 Å", "C6, C12, C18 and C20": "3 H at 1.09 Å and 1 C at 1.53 to 1.54 Å", "C7": "1 H at 1.10 Å, 1 O at 1.45 Å and 2 C at 1.48 and 1.51 Å", "C8 and C24": "3 C at 1.34 to 1.50 Å", "C9, C14 and C21": "1 H at 1.08 to 1.09 Å and 2 C at 1.34 to 1.50 Å (C–C–C 106 to 124°)", "C11 and C13": "1 H at 1.08 Å, 1 C at 1.36 Å and 1 O at 1.36 Å (C–C–O 110 to 111°)", "C15 and C23": "1 H at 1.10 Å and 3 C at 1.52 to 1.56 Å", "C16 and C25": "4 C at 1.52 to 1.56 Å", "C19": "3 C (1 at 1.34 and 2 at 1.52 Å)", "H1, H2, H3, H4, H5, H6, H7, H8, H9, H10, H11, H12, H13, H14, H15, H16, H17, H18, H19, H20, H21, H22, H23, H24, H25, H26, H27, H28, H29, H30, H31, H32, H33 and H34": "1 C at 1.08 to 1.10 Å", "O1": "1 C at 1.22 Å", "O2 and O3": "2 C at 1.36 to 1.45 Å (107 to 118° apart)"}, "lowest_mixture_of_other_formulas": [{"formula": "CH4", "space_group": "I-43m", "share_of_atoms": 0.565, "formation_energy_eV_per_atom": -0.258, "structure_is_from": "the Materials Project"}, {"formula": "C", "share_of_atoms": 0.29}, {"formula": "H2O", "space_group": "R-3", "share_of_atoms": 0.145, "formation_energy_eV_per_atom": -1.067, "structure_is_from": "the Materials Project"}], "energy_above_that_mixture_meV_per_atom": 138}, "measured": ["Measured at 173 K: a = 6.256 Å, b = 6.930 Å, c = 13.824 Å, α = 80.51°, β = 77.19° and γ = 68.99° (Demeke and Forsyth, Organic letters, 2003; COD 1507260). The relaxed volume is 6.1% smaller. In the measured cell, the relaxed fractional coordinates put every atom but H within 0.23 Å of its measured place, and every H within 0.48 Å. A measured place of H is often rough, above all where it was found with X-rays, which hardly see H and put it too near the atom that it is bonded to."], "notes_on_the_results": {"notes": ["DFT reaches this structure both by itself and after a learned potential has taken the relaxation's first steps. No distortion of lower symmetry was looked for, except any that an order of spins or orbitals brings, so the crystal may be unstable against one.", "Its volume ends 6% smaller than in the measured structure from which it began. The calculation leaves out thermal and zero-point expansion.", "The strongest bonds, judged by their lengths, form separate C₂₅H₃₄O₃ groups, and the shortest contact between those is H–H at 2.05 Å. Between atoms other than H it is C–C at 3.27 Å.", "No moments survive from a start with parallel spins.", "The band gap is indirect, from Γ to the zone-boundary point k = (0.5, 0, 0). The least direct gap lies at Γ. Here k is in the reciprocal axes of the conventional cell."]}, "run_times": {"relaxation_and_ground_state": ["The learned potential PET-MAD, first guess at the structure, which DFT may not use (62 atoms): 36 s on 4 vCPUs (Intel Xeon).", "r²SCAN+rVV10 single point, 2 runs (62 atoms, 24 k-points, spin-polarised): 25 to 26 s each on 16 vCPUs (AMD EPYC).", "r²SCAN+rVV10 relaxation, 3 runs (62 atoms): from 28 s (12 k-points, 11 steps) to 49 s (24 k-points, 12 steps) on 16 vCPUs (AMD EPYC), summing to 1.9 min.", "r²SCAN+rVV10 single point with band energies, 2 runs (62 atoms, 24 k-points): 19 s (bands at 28 k-points) and 34 s (bands at 87 k-points) on 16 vCPUs (AMD EPYC).", "Together these used 61 vCPU-minutes."]}}